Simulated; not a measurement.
{"defect": "a vacancy of O", "passivant": "2 F", "place": "1.8 Å into the amorphous SiO₂ from interface 2, amorphous InGaZnO₄ over amorphous SiO₂", "stack": "amorphous SiO₂ on amorphous InGaZnO₄ (model 2)", "series": ["the passivants of one O vacancy (at O100, a vacancy of O) in a stack of amorphous SiO₂ on amorphous InGaZnO₄ (model 2), by the passivant", "2 F at the O vacancy of amorphous SiO₂ in a stack of amorphous SiO₂ on amorphous InGaZnO₄ (model 2), by its depth at interface 2, amorphous InGaZnO₄ over amorphous SiO₂"], "model": "The clean cell has 245 atoms and is 11.0 × 11.0 Å in the plane. It repeats 14 Å of amorphous InGaZnO₄ and 13 Å of amorphous SiO₂, with no vacuum. The periodic stack has 14 Å of amorphous InGaZnO₄ and 13 Å of amorphous SiO₂, with two abrupt interfaces and no hydrogen. Both glasses were melted and quenched together, with walls to keep their cations from mixing, on the learned potential NEP89, and then annealed on the learned potential PET-MAD, while a restraint kept the layers from polarising along the normal. This one was chosen from 8 that r²SCAN relaxed, by their energies, gaps, built-in fields and odd coordinations. r²SCAN aged it by keeping whichever of 280 local disturbances lowered it, and relaxed its atoms and its period at a fixed area. It is one model of many possible local structures.", "method": "Plane-wave PAW DFT in our DFT code, with waves that fade out about a cutoff of 510 eV and end at 561, the one k-point (¼, ¼, ¼) and 0.01 eV of Gaussian smearing. The meta-GGA r²SCAN and the screened hybrid HSE06 each relaxed all the atoms, at a fixed lattice. The learned potential PET-MAD, which knows no charge, relaxed 42 starts of the bare defect and 54 with the passivant, and proposed their forms. Rough neutral single points, and then the relaxed states' orbitals, suggested which charges could be stable with the Fermi level between about -0.8 and 4.2 eV on HSE06's scale below. No charge past ±4 was tried, nor past ±2 in a cell that differs from the clean one only by an O atom or an added H. r²SCAN relaxed the likeliest forms, and any that were built by rule, with the charge +2, +1 or 0 when bare and +4, +3, +2, +1 or 0 with the passivant. In each charge that the bare defect or the passivated one held, it also relaxed any new form among the lowest two that another learned potential found from those forms and 32 or more distortions. For the bare and the passivated defect that search had two rounds, whose starts and forms are counted together, repeats included. The second had more and other distortions, and handed up to twice as many forms to r²SCAN. HSE06 relaxed the lowest of them, and further starts. Each charge's lowest state was then solved again with a free spin and a search for lower electronic states. A charge counts only if it stays at the defect, and its periodic images are removed by this study's own solution of Komsa and Pasquarello's model for layered dielectrics. The single points are only of the charges that HSE06 holds. So small a cell can't show a shallow level. A layer's band edges are calculated apart, in the same functional on a k-mesh, and lined up by the potential at its inner atoms. They are the bulk material's, and lack a thin layer's confinement, though a monolayer's are those of the lone sheet. A crystal's have r²SCAN's shift from spin–orbit coupling, which nothing else has, and a glass's lie in the tails of its bands. No energy has vibrations or temperature.", "known_errors": "Against 10 measured activation energies of H₂'s reaction with dangling bonds and of the H's loss, with zero-point terms, HSE06 was 0.35 eV off on average (16% of their size). That missed our marks, but beat predicting no change between like cases. The others' mean misses were: HISS 0.36 eV (17%), r²SCAN 0.39 eV (18%). At the Si and Ge of a channel, its barriers counted from H₂ in the gas were on average 0.33 eV too low (21%), and its energies to free an H atom 0.48 eV too high (18%). Some of the measured barriers count from H₂ dissolved in the oxide, which could move that first error by 0.1 eV (6%) either way. Those are all in Si, SiGe, SiC or SiO₂, and no other material's, passivant's or step's energy was checked. r²SCAN's anharmonic X–H stretches were on average 2.6% from 12 measured ones, some of them on free surfaces. That failed our check, as it did no better between like cases than predicting no change. Against 10 measured levels of dangling bonds at Si and SiC under SiO₂, HSE06 was 0.58 eV off on average (28% of the gap). That failed our check, as it did no better between like cases than predicting no change. On Si its +1/0 levels were on average 0.31 eV too low (28%), and its 0/−1 levels 0.13 eV too high (12%). On SiC those of a C adatom over a second-layer C, which may not be the measured centre, were 2.01 eV too high (62%). Against 46 measured levels of main-group defects in bulk crystals, placed in the middle of such stacks' channels, HSE06 gave a value for 43, and was 0.13 eV off on average (7% of the gap). That missed our marks, but beat predicting no change between like cases. Against 24 measured levels of transition metals placed likewise, HSE06 was 0.18 eV off on average (13% of the gap). That passed our check. Against 9 measured levels in insulators, which are less surely assigned, HSE06 gave a value for 7, and was 0.54 eV off on average (8% of the insulator's calculated gap), mostly too low. That missed our marks, but beat predicting no change between like cases. Against 36 measured valence offsets at insulators, HSE06 was 0.73 eV off on average (36% of their size), mostly too low. That missed our marks, but beat predicting no change between like cases. HSE06's isotropic hyperfine couplings were a median of 22% from 9 measured ones. That missed our marks, but beat predicting no change between like cases. This stack's HSE06 barrier for holes from amorphous InGaZnO₄ into amorphous SiO₂, as a mean over its interfaces, is 0.48 eV (30%) under one laboratory's measurement. A 4×4 k-mesh moved r²SCAN's formation energies of seven defects by up to 0.03 eV (about 1%) in a stack on Si that is 12 Å wide, and a Si vacancy's by 0.18 eV (about 5%) in one of 11 Å. The search for forms had one round unless the method says two, and it can miss a lower one, above all in a glass. After one round, a harder search put some charge over 0.1 eV lower in r²SCAN in 18 of 70 random defects, by 0.55 eV on average (19% of those formation energies) and up to 1.3. After two, a third round did so in 8 of 50 others, by 0.47 eV on average (23% of those formation energies) and up to 1.0. A state with fewer than two unpaired electrons had our DFT code's light search for lower electronic states, and its standard one lowered none of 180 such states. In 139 defects, VASP's r²SCAN levels on the same structures differed by 0.02 eV on average (0.8% of the first layer's HSE06 gap). In 73 cases drawn at random, a wider search from another seed found a passivated form over 0.1 eV lower in r²SCAN for 21, by up to 3.44 eV (74% of its binding energy). In 69 cases, VASP's r²SCAN binding energy on the same structures differed by 0.03 eV on average (0.5%).", "notes": ["The lone interstitial: In HSE06's charge 0 it brings the new bond Si155–F246. In HSE06's charge −1 it brings the new bond Si150–F246.", "Bare: The defect may have further levels in its own layer's wider gap, since a charge whose orbital lies in the bands of amorphous InGaZnO₄ can't be kept on it here.", "Bare: At a level outside the gap of amorphous InGaZnO₄, one of the two charges would in time give its carrier to those bands. It stays at the defect here, since this thin cell's gap is wider or its own atoms hold it.", "With the passivant: Other charges were tried only in r²SCAN, which gave none that HSE06 took up. This cell can't show a shallow level.", "With the passivant: The defect may have further levels in its own layer's wider gap, since a charge whose orbital lies in the bands of amorphous InGaZnO₄ can't be kept on it here."], "conventions": "Edges, levels and orbitals count from each functional's own valence edge of amorphous InGaZnO₄, where that layer comes nearest to the bare defect, though a lone interstitial inside that layer counts from the edge at its own place. A built-in field makes that edge vary with depth, which moves any energy that changes the charge. A binding energy is what it takes to remove the passivant, and a reaction energy is negative where passivation gives energy off. An energy at an edge or at mid-gap has the Fermi level there in amorphous InGaZnO₄, and each defect in its lowest held charge. Atoms keep their numbers in the clean stack, added ones follow those, and z runs across the layers. Each near atom is at its periodic image nearest the defect, so a bond may cross the cell's edge. An IAO charge is an atom's charge in our DFT code's intrinsic atomic orbitals.", "band_edges_eV": {"HSE06": {"amorphous InGaZnO₄": {"valence": 0.0, "conduction": 2.62}, "amorphous SiO₂": {"valence": -0.83, "conduction": 6.65}}, "HISS": {"amorphous InGaZnO₄": {"valence": 0.0, "conduction": 3.55}, "amorphous SiO₂": {"valence": -0.97, "conduction": 7.57}}, "TASK": {"amorphous InGaZnO₄": {"valence": 0.0, "conduction": 2.47}, "amorphous SiO₂": {"valence": -1.04, "conduction": 7.46}}, "r²SCAN": {"amorphous InGaZnO₄": {"valence": 0.0, "conduction": 1.51}, "amorphous SiO₂": {"valence": -0.81, "conduction": 5.56}}}, "binding_energy_eV": {"against 2 free F atoms": {"with both in charge 0": {"HSE06": 9.54, "HISS": 9.94, "r²SCAN": 10.21}, "at the valence edge": {"HSE06": 3.95, "HISS": 3.1, "r²SCAN": 6.28}, "at mid-gap": {"HSE06": 6.58, "HISS": 6.65, "r²SCAN": 7.79}, "at the conduction edge": {"HSE06": 9.2, "HISS": 9.94, "r²SCAN": 9.3}}, "against 2 separate atoms of interstitial F, as found at one place 5.4 Å into the amorphous SiO₂": {"at the valence edge, where HSE06 gives that the charge 0": {"r²SCAN": 2.99}, "at mid-gap, where HSE06 gives that the charge 0": {"HSE06": 3.9, "r²SCAN": 4.5}, "at the conduction edge, where HSE06 gives that the charge −1": {"HSE06": 5.31, "r²SCAN": 5.38}}}, "reaction_energy_at_mid-gap_eV": {"exchanging atoms with F₂ molecules": {"HSE06": -5.02, "HISS": -5.36, "r²SCAN": -6.08}}, "effect on the gap of amorphous InGaZnO₄": {"bare, it has the charge +2 across the gap, as a fixed charge or an ionised donor; with the passivant, it is neutral across the gap": ["HSE06", "r²SCAN"], "bare, it has a deep level in the gap; with the passivant, it is neutral across the gap": ["HISS"]}, "lowest_held_charges_as_the_Fermi_level_rises_through_that_gap": {"bare": {"HSE06": ["+2"], "HISS": ["+2", "0"], "TASK": ["+2", "0"], "r²SCAN": ["+2"]}, "passivated": {"HSE06": ["0"], "HISS": ["0"], "r²SCAN": ["0"]}}, "charge_transition_levels_eV": {"bare": {"+2/+1, which are never the lowest together in HSE06": {"HSE06": 3.39, "HISS": 3.95, "TASK": 2.43, "r²SCAN": 2.45}, "+2/0": {"HSE06": 2.79, "HISS": 3.42, "TASK": 1.84, "r²SCAN": 1.96}, "+1/0, which are never the lowest together in HSE06": {"HSE06": 2.2, "HISS": 2.89, "TASK": 1.25, "r²SCAN": 1.48}}, "passivated": "No deep level was found."}, "agreement_of_the_functionals": {"spread_of_the_binding_energy_at_mid-gap": "1.21 eV, or 18% of HSE06's binding energy", "all_give_the_reaction_with_the_elements_one_sign": true, "all_give_one_effect_on_the_gap": false}, "bare_at_mid-gap_in_HSE06": [{"charge": "+2", "net_spin_moment_mu_B": 0, "atoms": [{"atom": "Si162", "bonds_angstrom": {"O196": 1.571, "O114": 1.584, "O216": 1.588, "O213": 1.808}, "bond_angles_degrees": [95.3, 105.5, 108.1, 109.1, 118.7, 120.3], "iao_charge": 1.85, "iao_charge_in_the_clean_stack": 1.8}, {"atom": "In31", "bonds_angstrom": {"O68": 2.063, "O124": 2.11, "O217": 2.113, "O227": 2.277, "O101": 2.29, "O198": 2.337}, "iao_charge": 1.27, "iao_charge_in_the_clean_stack": 1.27}], "distances_across_the_defect_angstrom": {"Si162–In31": 4.81}, "new_bonds_angstrom": {"In31–O198": 2.34, "In31–O227": 2.28, "Si162–O213": 1.81}, "largest_move_of_a_host_atom_angstrom": {"within 5 Å": 1.46, "beyond": 0.35}}], "passivated_in_HSE06": [{"charge": "0", "net_spin_moment_mu_B": 0, "atoms": [{"atom": "F246", "bonds_angstrom": {"Si162": 1.614}, "iao_charge": -0.53}, {"atom": "F247", "bonds_angstrom": {"Si159": 1.92, "In31": 2.188}, "bond_angles_degrees": [100.0], "iao_charge": -0.53}, {"atom": "Si162", "bonds_angstrom": {"O216": 1.592, "O114": 1.595, "O196": 1.597, "F246": 1.614}, "bond_angles_degrees": [106.1, 106.4, 108.6, 109.0, 113.0, 113.3], "iao_charge": 1.89, "iao_charge_in_the_clean_stack": 1.8}, {"atom": "In31", "bonds_angstrom": {"O124": 2.085, "O217": 2.09, "O68": 2.109, "F247": 2.188, "O227": 2.299, "O101": 2.391}, "iao_charge": 1.29, "iao_charge_in_the_clean_stack": 1.27}], "distances_across_the_defect_angstrom": {"Si162–In31": 3.71}, "new_bonds_angstrom": {"In31–O227": 2.3, "In31–F247": 2.19, "Si159–F247": 1.92, "Si162–F246": 1.61}, "largest_move_of_a_host_atom_angstrom": {"within 5 Å": 0.47, "beyond": 0.18}, "included_correction_for_periodic_images_eV": 0.0, "near_atoms_angstrom": {"F246": [-0.91, -0.21, -0.31], "Si162": [-0.02, -0.01, -1.64], "F247": [1.59, 0.62, 0.33], "In31": [0.44, -0.11, 2.04], "O216": [1.22, -0.99, -1.5], "O196": [0.4, 1.53, -1.74], "O198": [-0.19, 2.33, 0.74], "Si159": [2.33, -1.03, -0.3], "O124": [1.82, -1.45, 1.23], "Si175": [0.57, 2.75, -0.65], "O217": [-1.4, 0.81, 2.44], "O114": [-0.93, -0.48, -2.86], "Si141": [-1.54, 2.18, 1.57], "O101": [-0.96, -2.04, 2.31], "O240": [-2.74, 2.11, 0.53], "O201": [-1.73, -3.14, -0.16], "O112": [3.7, -0.17, -0.63], "O227": [1.47, 1.69, 3.03], "O206": [1.99, 3.27, -0.17], "O68": [0.92, -0.75, 3.99], "In22": [2.71, 2.92, 1.74], "O92": [4.06, 1.09, 1.63]}}], "higher_forms_with_the_passivant": {"charge 0": {"r²SCAN": [{"eV_higher": 0.17, "net_spin_moment_mu_B": 0, "new_bonds_angstrom": {"In22–F247": 2.35, "In26–O236": 2.28, "In31–O227": 2.3, "Zn42–O206": 1.97, "Si162–F246": 1.63, "Si175–F247": 1.76}, "broken_bonds_angstrom": {"Zn42–O236": 3.2}}, {"eV_higher": 0.43, "net_spin_moment_mu_B": 0, "new_bonds_angstrom": {"In31–F247": 2.11, "Si162–F246": 1.62, "Si162–F247": 2.01}}]}}, "charges_tried_and_not_held_with_the_passivant": {"r²SCAN": {"+4": "a hole lay in the stack's own filled states, wholly or in part", "+3": "a hole lay in the stack's own filled states, wholly or in part", "+2": "a hole lay in the stack's own filled states, wholly or in part", "+1": "a hole lay in the stack's own filled states, wholly or in part"}}, "run_times": ["r²SCAN relaxation in our DFT code, 46 runs (244 to 246 atoms): 64 to 1,198 s each on 16 vCPUs (AMD EPYC, AMD EPYC 9755, Intel Xeon, Intel Xeon 6975P-C, Intel Xeon Platinum 8259CL).", "search of the defect's forms with the learned potential PET-MAD, 6 runs (244 to 246 atoms): 193 to 907 s each on 16 vCPUs (AMD EPYC, Intel Xeon).", "r²SCAN single point with a search for lower states in our DFT code, 7 runs (244 to 246 atoms): 119 to 311 s each on 16 vCPUs (AMD EPYC, Intel Xeon).", "r²SCAN rough single points on the proposed forms in our DFT code, 11 runs (244 to 246 atoms): 21 to 265 s each on 16 vCPUs (AMD EPYC, AMD EPYC 9R45, Intel Xeon).", "relaxations with a learned potential, and not DFT, 12 runs (244 to 246 atoms): 5 to 18 s each on one shared H100.", "HSE06 relaxation in our DFT code (245 atoms): 499 s on 16 vCPUs (AMD EPYC).", "HSE06 single point with a search for lower states in our DFT code, 6 runs (244 to 246 atoms): 36 to 54 s each on one H200.", "HSE06 relaxation in our DFT code, 6 runs (244 to 246 atoms): 22 to 38 s each on one H200.", "HISS single point with a search for lower states in our DFT code, 4 runs (244 to 245 atoms): 49 to 71 s each on one H200.", "TASK single point with a search for lower states in our DFT code, 4 runs (244 to 245 atoms): 170 to 367 s each on 16 vCPUs (AMD EPYC).", "r²SCAN relaxation in our DFT code, 2 runs (246 atoms): 13 to 17 s each on one H100.", "HSE06 relaxation in our DFT code (246 atoms): 18 s on one H100.", "HSE06 single point with a search for lower states in our DFT code (246 atoms): 44 s on one H100.", "HISS single point with a search for lower states in our DFT code (246 atoms): 56 s on one H100."]}